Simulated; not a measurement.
{"step": "Ni(Me-amd)* + H* → Ni* + HMe-amd*", "abbreviations": {"HMe-amd": "N,N'-dimethylacetamidine, C4H10N2", "Me-amd": "N,N'-dimethylacetamidinate, C4H9N2"}, "face": "δ-Ni₂Si(100)", "about": "Part of a network of reactions for the thermal atomic layer deposition of Ni2Si on itself. The slab was cut from the crystal at rev-vdW-DF2's lattice (a = 5.016, b = 3.715, c = 7.040 Å), and is 6.9 Å thick, with its lowest 44% of atoms held and Ni outermost. In rev-vdW-DF2 it had the lowest surface energy, by only 1 to 3%, of 57 endings of 9 low-index faces that aren't polar, each in its smallest cell, at chemical potentials midway between those of the film's equilibria with its two neighbouring solids. In rev-vdW-DF2's tests of this slab with Cl, CO and an adatom, a finer k-mesh than the energies' moved an energy of adsorption by up to 0.007 eV (0.5%), a wider cell (where the site was the same) by 0.009 eV (0.7%), and more held layers by 0.07 eV (5.0%), where the percentages are of those energies' mean size. The film is taken to be this form of the crystal, though it may grow in another, or be amorphous.", "method": "Plane-wave PAW DFT in our DFT code. rev-vdW-DF2 made the structures and vibrations, from starts that learned potentials proposed, and r²SCAN+rVV10, optB88-vdW and RPBE are single points on those structures. optB88-vdW is close kin to rev-vdW-DF2, so their agreement shows little, and RPBE has no dispersion, so it binds large fragments too weakly. A star marks what is adsorbed. Each fragment is alone in its cell on a clean face, where a film that grows is crowded and rough. Energies are electronic, with no zero-point energy unless they say so. The slab is Ni48Si24, with its lowest 32 atoms held, in a cell of 1.05 nm² by 25 Å, with a dipole correction. Its k-mesh is 2×2 shifted for structures and 3×3 for energies, which are extrapolated from a Gaussian smearing of 0.2 eV. Each energy had a search for lower electronic states. rev-vdW-DF2's also tested for a magnet, and the other methods have spin only where it found one. Wavenumbers are with the slab held still, so by the reduced mass the stretch of a bond to one of its atoms is too low, by up to about half where that atom is much the lighter. Reactants and products are each at their lowest found, and apart, from runs that aren't among those timed here. Atoms count as bonded within 1.22 times the sum of their covalent radii plus 0.1 Å, and hollows of different stacking aren't told apart.", "search": "The learned potential PET-MAD began 32 scans, and refined the lowest, which it also tried at 24 other places. Another learned potential climbed from 32 copies of the lowest tops. DFT tried 2 of the lowest paths, and a lower one may exist. Moves between sites and conformers are taken to be faster than the step. One calculator jumped between all these structures, which is the likely cause of any warning on its trajectory's energy.", "known_errors": ["Against 15 barriers of small molecules on Ru, Rh, Ir and NiAl, derived from measurements (three are those of functionals that match molecular beams, one of them RPBE), the mean absolute error was 0.41 eV (46% of the mean size) in rev-vdW-DF2, 0.50 (55%) in r²SCAN+rVV10, 0.35 (39%) in optB88-vdW and 0.16 (18%) in RPBE. On average rev-vdW-DF2 put the 7 from the gas 0.56 eV (77%) too low, the 5 splittings on the surface 0.29 eV (31%) too low and the 3 recombinations 0.28 eV (22%) too high. In rev-vdW-DF2, 29 differences between them of over 0.2 eV (0.87 on average) were 58% off, and 86% had the right sign. So rev-vdW-DF2 missed our pass mark (0.2 eV and 25%, with differences under 50% off and 85% right in sign). RPBE met it. Trends between faces are barely tested. No measured case had a halogen, a precursor or a large ligand, or was on Mo or a silicide.", "In all 26 whole reactions that were checked against tabulated enthalpies (of metal halides, carbonyls and RuO₄), all four methods put the way from the gaseous precursor to the film too far uphill, by a mean 1.6 to 1.9 eV a molecule (47% to 57% of the mean size). Their spread doesn't show this error, and how it's shared among the steps is unknown.", "A random 162 steps were searched again on PET-MAD alone, about three times as hard and from another seed. In rev-vdW-DF2 its top was over 0.1 eV lower (about 14% of a typical barrier) in 24, and that much higher in 11. Only 10 of the lower ones were converged saddles that lead to the products, and those were at most 0.5 eV lower.", "As a test of the program alone, VASP made r²SCAN+rVV10 single points on the same structures for 1099 steps of smaller fragments without spin. Its barriers differed from our DFT code's by a mean 0.004 eV (0.6% of their mean size), and by at most 0.03."], "outcome": "The top is a saddle that was converged on DFT's forces, with a negative curvature along its mode. DFT relaxations from its two sides gave the structures before and after it. Those could stop at 0.05 eV/Å, so either may be a shelf and no true minimum. It's the highest point of a path of several stages, not all of which DFT followed.", "top_above_the_reactants_eV": {"rev-vdW-DF2": 0.77, "r²SCAN+rVV10": 0.89, "optB88-vdW": 0.74, "RPBE": 0.72, "range": "0.17 eV, 22% of their mean size (0.15 eV without RPBE)"}, "reaction_energy_eV": {"rev-vdW-DF2": 0.03, "r²SCAN+rVV10": 0.15, "optB88-vdW": -0.04, "RPBE": -0.06, "range": "0.21 eV, of values near zero (0.19 eV without RPBE)", "signs": "differ"}, "rates": {"about": "By transition-state theory, at kT/h over the highest in free energy of the top and the two sides, with no tunnelling, diffusion or count of equivalent paths. Where two fragments meet, a constant is per site, and is to be multiplied by both coverages. The adsorbate's atoms vibrate harmonically on a rigid slab, with imaginary modes and those under 50 cm⁻¹ raised to that, which understates the entropy of what is loosely bound.", "°C": [200, 300, 400], "forward": {"rev-vdW-DF2_zero_point_change_to_the_top_eV": -0.05, "rev-vdW-DF2_prefactor_over_the_top_at_300_°C_per_s": "5.2e+12", "log10_rate_constant_per_s": {"rev-vdW-DF2": [5.1, 6.5, 7.4], "r²SCAN+rVV10": [3.8, 5.4, 6.5], "optB88-vdW": [5.3, 6.7, 7.6], "RPBE": [5.6, 6.9, 7.8], "range": [1.8, 1.5, 1.3], "range_without_RPBE": [1.5, 1.3, 1.1]}}, "backward": {"rev-vdW-DF2_zero_point_change_to_the_top_eV": -0.22, "rev-vdW-DF2_prefactor_over_the_top_at_300_°C_per_s": "3.3e+12", "log10_rate_constant_per_s": {"rev-vdW-DF2": [7.0, 8.0, 8.7], "r²SCAN+rVV10": [6.9, 7.9, 8.7], "optB88-vdW": [6.4, 7.5, 8.3], "RPBE": [6.5, 7.6, 8.4], "range": [0.6, 0.5, 0.4], "range_without_RPBE": [0.6, 0.5, 0.4]}}}, "in_rev-vdW-DF2": {"apart": {"Ni(Me-amd)*": "Ni to 3 Ni and 2 Si; N to 1 Ni (×2)", "H*": "H to 2 Ni", "Ni*": "Ni to 4 Ni and 3 Si", "HMe-amd*": "N to 1 Ni (×2)"}, "along_the_path": {"before": {"eV_against_the_top_on_the_structures_mesh": -0.79, "parting_Ni1–N6_Å": 1.87, "forming_N12–H17_Å": 3.94, "bonded": "Ni to 4 Ni and 2 Si; N to 1 Ni; H to 2 Ni"}, "top": {"eV_against_the_top_on_the_structures_mesh": 0.0, "parting_Ni1–N6_Å": 1.89, "forming_N12–H17_Å": 1.59, "bonded": "Ni to 4 Ni and 2 Si; N to 1 Ni; H to 1 Ni"}, "after": {"eV_against_the_top_on_the_structures_mesh": -0.81, "parting_Ni1–N6_Å": 1.96, "forming_N12–H17_Å": 1.04, "bonded": "Ni to 4 Ni and 3 Si; N to 1 Ni"}}, "at_the_top": {"bonds_to_the_slab_Å": {"Ni1–Si(s)": [2.25, 2.3], "Ni1–Ni(s)": [2.42, 2.62, 2.64, 2.7], "N12–Ni(s)": [2.01], "H17–Ni(s)": [1.62]}, "own_bonds_Å": {"Ni1–N6": 1.89, "C2–N6": 1.47, "N6–C7": 1.32, "C7–C8": 1.51, "C7–N12": 1.38, "N12–C13": 1.48}, "bader_charge_e": -0.2, "bader_charges_e": {"Ni1": 0.08, "C2": 0.32, "N6": -1.1, "C7": 0.98, "C8": 0.02, "N12": -0.99, "C13": 0.31}, "work_function_eV": {"clean": 4.95, "with_it": 3.76}, "d_band_centre_of_the_bonded_atoms_when_clean_eV": -1.58, "largest_move_of_a_slab_atom_Å": 0.21, "wavenumbers_cm-1": "707i 52 80 90 122 135 159 161 185 200 223 256 264 304 362 398 437 505 555 621 737 796 868 969 1000 1016 1070 1088 1105 1114 1135 1308 1351 1382 1402 1412 1428 1434 1439 1447 1464 1506 2908 2916 2941 2968 2980 2996 3009 3029 3062", "structure_Å": "Ni1 0.00 0.00 0.40; C2 -0.65 -0.26 3.08; H3 -0.93 -1.17 2.52; H4 -1.58 0.18 3.47; H5 -0.01 -0.57 3.92; N6 0.04 0.66 2.17; C7 0.63 1.73 2.66; C8 0.57 2.00 4.15; H9 1.41 1.52 4.68; H10 0.62 3.08 4.36; H11 -0.36 1.61 4.58; N12 1.35 2.58 1.86; C13 2.17 3.59 2.55; H14 2.71 3.18 3.42; H15 2.92 3.97 1.84; H16 1.56 4.46 2.87; H17 2.45 1.72 1.10; Ni(s) -0.32 -0.42 -1.95; Ni(s) 1.36 1.36 -1.40; Si(s) -0.86 1.80 -0.65; Si(s) 1.90 -0.82 -0.59; Ni(s) -2.40 0.07 -0.66; Ni(s) 0.29 -2.46 -0.66; Ni(s) 0.73 3.31 0.09; Ni(s) 3.34 0.89 0.02"}}, "run_times": ["a search for a fragment's poses with the learned potential PET-MAD (88 atoms): 897 s on 16 vCPUs (AMD EPYC).", "a search for a step's saddles with the learned potential PET-MAD (89 atoms): 2,156 s on 16 vCPUs (Intel Xeon).", "rev-vdW-DF2 search for a saddle and its ends in our DFT code, with the learned potential PET-MAD choosing the steps (89 atoms): 4,235 s on 16 vCPUs (Intel Xeon).", "rev-vdW-DF2 relaxation of a slab in our DFT code (72 atoms): 23 s on 16 vCPUs (AMD EPYC).", "rev-vdW-DF2 single point on a slab in our DFT code, with a search for lower electronic states, 3 runs (72 to 89 atoms): 17 to 435 s each on 16 vCPUs (AMD EPYC).", "r²SCAN+rVV10 single point on a slab in our DFT code, with a search for lower electronic states, 2 runs (72 to 89 atoms): 100 to 170 s each on 16 vCPUs (AMD EPYC).", "optB88-vdW single point on a slab in our DFT code, with a search for lower electronic states, 2 runs (72 to 89 atoms): 37 to 50 s each on 16 vCPUs (AMD EPYC).", "RPBE single point on a slab in our DFT code, with a search for lower electronic states, 2 runs (72 to 89 atoms): 30 to 47 s each on 16 vCPUs (AMD EPYC, Intel Xeon).", "searches for saddles and their ends with a learned potential, and not DFT (89 atoms): 9 s on one shared H100.", "rev-vdW-DF2 force constants of an adsorbate by finite differences in our DFT code, 3 runs (89 atoms): 907 to 1,463 s each on 16 vCPUs (Intel Xeon)."]}